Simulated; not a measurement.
{"formula": "Hf6AlSn", "space_group": "P4/mmm", "property": "electric field gradients and quadrupole couplings", "method": {"name": "r²SCAN", "program": "dft", "known_error": "In our tests on 74 crystals, 83 quadrupole couplings of various elements lay typically 10% from the measured ones, and within 25% four times in five, though small ones can be far off."}, "notes": ["The gradients are for atoms at rest. Vzz is the tensor's principal value of largest size. A coupling is the size of eQVzz/h, for the isotope's tabulated quadrupole moment Q (Stone, IAEA, INDC(NDS)-0833, 2021). A site's number counts its element's sites in the structure's order.", "Spin–orbit coupling is left out, which can move the gradients at and beside Hf and Sn. In our tests it moved some heavy elements' by next to nothing, and Bi's in Bi₂Se₃ by over half."], "caution": "Some of these results are doubtful; see the notes after them.", "structure": {"cell": {"a": 4.344, "c": 8.837}, "sites": [["Hf", "1a", 0, 0, 0], ["Hf", "1b", 0, 0, 0.5], ["Hf", "4i", 0, 0.5, 0.242], ["Al", "1c", 0.5, 0.5, 0], ["Sn", "1d", 0.5, 0.5, 0.5]], "relaxed_in": "r²SCAN", "starting_structure": "a calculated one from the Alexandria database"}, "values": {"sites": {"Hf1": {"Vzz_1e21_V_per_m2": -7.04, "asymmetry": 0.0, "isotope": "177Hf", "quadrupole_coupling_size_MHz": 574, "highest_NQR_line_MHz": 123}, "Hf2": {"Vzz_1e21_V_per_m2": -28.1, "asymmetry": 0.0, "isotope": "177Hf", "quadrupole_coupling_size_MHz": 2287, "highest_NQR_line_MHz": 490}, "Hf3": {"Vzz_1e21_V_per_m2": -14.7, "asymmetry": 0.23, "isotope": "177Hf", "quadrupole_coupling_size_MHz": 1199, "highest_NQR_line_MHz": 256}, "Al": {"Vzz_1e21_V_per_m2": -0.44, "asymmetry": 0.0, "Vzz_axis": "along c", "isotope": "27Al", "quadrupole_coupling_size_MHz": 1.55, "highest_NQR_line_MHz": 0.466}, "Sn": {"Vzz_1e21_V_per_m2": -0.28, "asymmetry": 0.0}}}, "ground_state": {"method": "r²SCAN", "program": "dft", "energy_above_hull_meV_per_atom": 38, "magnetic_order": "none"}, "notes_on_the_results": {"notes": ["By Löwdin's projections, Al's p orbital along the axis of Vzz holds 0.88 electrons, and the two across it 0.84 each on average. These counts move charge from anions to cations, so they compare only between sites with like neighbours, and to about 0.03 electron. In our tests an imbalance of under 0.2 electron followed the gradient poorly.", "At Hf1, Hf2, Hf3 and Sn, a coarser mesh of k-points may change the gradient by up to a quarter, or by 0.04 × 10²¹ V/m² where it is small."]}, "run_times": {"this_property": ["r²SCAN single point with electric field gradients (8 atoms, 2,352 k-points): 22 s on 16 vCPUs (AMD EPYC).", "r²SCAN single point with electric field gradients (8 atoms, 1,152 k-points): 38 s on 4 vCPUs (AMD EPYC).", "r²SCAN single point (8 atoms, 512 k-points): 31 s on 4 vCPUs (AMD EPYC).", "Together these used 10 vCPU-minutes."]}}